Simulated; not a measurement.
{"formula": "CaNb2O4", "space_group": "Pbcm", "property": "point defect", "of": {"defect": "F on O's site", "site": ["O", "4d", 0.4941, 0.6402, 0.25]}, "method": {"name": "r²SCAN supercell at one k-point, searched from several starting structures in PBEsol, relaxed in VASP, given its energies by single points in our DFT code, corrected for its size, and set against HSE06's band edges, with VASP's changes of energy in a larger supercell of 224 atoms", "program": "VASP 6.6.1 for the supercells' structures, with our DFT code for their energies, our DFT code for the band edges and the permittivity, and pydefect 0.10.1 for the correction", "known_error": "Twenty donors' levels were 0.15 eV from measured ones on average, but the seven deeper than 0.1 eV were 0.4 off and the worst 1.4; formation energies were 0.5 eV off for Schottky and Frenkel pairs, nearly all in halides, and a like calculation of neutral oxygen vacancies was 0.8 eV off; those tests had no larger supercell. All those tests but the oxygen vacancies' had VASP's energies for the supercells, and not our DFT code's. The cells weren't relaxed again in our DFT code, which would usually change the energies only slightly. A capture's relaxation and emission peak are more sensitive to that."}, "notes": ["A charge more negative than −1 would be unusual for this defect, and isn't counted. Its last electrons may be trapped on the host's atoms beside it. Whether a charge more negative than −1 is stable isn't known, since that turns on an energy that this method can't give.", "F₂ and O₂ are taken as no richer than at 1000 K and 1 bar, and all else is at 0 K.", "Only the nearest neighbours are listed, so longer bonds may be left out. An element's sites are numbered in the order in which the structure lists them.", "The remaining notes are on the crystal's structure and ground state.", "The gap in r²SCAN is typically 20 to 30% too narrow, by our tests."], "caution": "Some of these results are doubtful; see the notes after them.", "values": {"host_band_gap_eV": 2.08, "stable_charges": [1, -1], "further_charges_may_be_stable": true, "transition_levels": [{"charges": "+1/-1", "above_valence_band_eV": 0.93, "below_conduction_band_eV": 1.15}], "formation_energy_with_fermi_level_at_valence_band_top_eV": {"+1": 1.12, "0": 2.25, "-1": 2.99}, "formation_energy_with_fermi_level_in_mid_gap_eV": 1.94, "growth_for_these_energies": {"favours_the_defect": "most", "chemical_potentials_from_elements_at_0_K_eV": {"F": -4.62, "O": -4.06}, "in_equilibrium_with": ["solid CaF₂ from the Materials Project", "solid NbO from the Materials Project"]}, "capture_of_a_carrier": {"charge_before": 0, "captures": "hole", "zero_phonon_line_eV": 1.13, "relaxation_energy_eV": 0.84, "mean_phonon_energy_meV": 30, "huang_rhys_factor": 28.1, "classical_barrier_to_nonradiative_capture_eV": 0.03, "emission_peak_if_radiative_eV": null, "emission_width_at_300_K_eV": null}}, "structure": {"cell": {"a": 5.058, "b": 11.898, "c": 5.844}, "sites": [["Ca", "4d", 0.1915, 0.0037, 0.25], ["Nb", "4c", 0.3439, 0.25, 0], ["Nb", "4d", 0.1597, 0.7464, 0.25], ["O", "4d", 0.4861, 0.8565, 0.25], ["O", "4d", 0.4941, 0.6402, 0.25], ["O", "8e", 0.0074, 0.1379, 0.5043]], "relaxed_in": "r²SCAN", "starting_structure": "a measured one from the Crystallography Open Database"}, "ground_state": {"method": "r²SCAN", "program": "our DFT code", "energy_above_hull_meV_per_atom": 0, "magnetic_order": "none"}, "notes_on_the_results": {"notes": ["Charges from +1 to −3 were calculated, in a supercell of 112 atoms whose images lie 11.7 Å apart. There, at one mean-value k-point, away from Γ, VASP relaxed 65 defect structures with PBEsol, and then, with r²SCAN, the best at each charge that the defect held. A relaxation stops, often at its first step in the second functional, once it is predicted to gain under 4 meV more in the first or 8 meV in the second, and that gain is counted. One that runs out of steps may have up to 50 meV left. The size correction (after Kumagai and Oba) uses a static permittivity of 7.8 to 14.0 by axis. Each of three sites of O had its own search through the charges. The numbers here are for the site O2, on which the defect costs least in r²SCAN, to within 0.05 eV, at a charge of −1.", "Aligned by the mean electrostatic potential, HSE06's valence-band top lies 0.28 eV below r²SCAN's, and its conduction-band bottom 0.32 eV above r²SCAN's, whose gap is 1.49 eV with the supercell's settings. Unless it is said below, a deep level stays put while those edges move, so its depth changes by that edge's shift.", "The formation energies and levels are from single points in our DFT code with r²SCAN, at the same k-point, on the structures that VASP relaxed: the perfect cell's and the defect's at charges of +1, 0, −1, −2 and −3, and also as the trapped hole distorts it. The elements' energies are our DFT code's too, as the chemical potentials are. The structures, the spins, the orbitals that decide which states count, the changes in the larger supercell and the relaxation that follows a capture are VASP's. So are r²SCAN's own gap and band edges above. Any other structure's energy is VASP's, plus the two codes' difference at the nearest of those charges.", "With r²SCAN, VASP also relaxed the states that are stable or nearly so in a larger supercell, of 224 atoms whose images lie 15.5 Å apart, and corrected them likewise. That changed their energies by −0.02 eV at +1, 0.00 eV at 0, +0.03 eV at 0 with the hole trapped, +0.03 eV at 0 with the hole trapped in another way, 0.00 eV at −1, −0.02 eV at −2 and −0.03 eV at −3. The results include those changes, while the structures, the relaxation that follows a capture and any other state's energy are the first cell's. Counting from the valence-band top, the first cell alone gave (+1/−1) at 0.92 eV; (−1/−2) at 1.83 eV. Not all of that is settled.", "The level (+1/−1) takes more than one electron at once (negative U), and there the charge 0 lies 0.20 eV higher.", "At a charge of +1, it has 3 Nb at 2.26 Å, 1 Ca at 2.32 Å and 1 O at 2.74 Å, where O had 3 Nb at 2.12 Å, 1 Ca at 2.27 Å and 1 O at 2.57 Å. At a charge of −1, it has 3 Ca at 2.32 to 2.54 Å, 4 O at 2.44 to 2.82 Å and 1 Nb at 2.59 Å, where O had 3 Nb at 2.12 Å, 1 Ca at 2.27 Å and 1 O at 2.57 Å (of which 2 Nb are now 3.35 to 3.59 Å away and 1 O is now 3.98 Å away), and lies 1.6 Å off the site. At a charge of −2, with one unpaired electron and 76% of the atoms' spin on three Nb, it has 3 Ca at 2.26 to 2.42 Å, 3 O at 2.42 to 2.70 Å and 1 Nb at 2.65 Å, where O had 3 Nb at 2.12 Å, 1 Ca at 2.27 Å and 1 O at 2.57 Å (of which 2 Nb are now 3.44 to 3.73 Å away and 1 O is now 4.10 Å away), and lies 1.7 Å off the site.", "At a charge of 0 the defect can capture a hole from the valence-band top, which frees 1.13 eV. The atoms then move, and give 0.84 eV to phonons, so the emission peaks at 0.29 eV. Of that relaxation, 0.08 eV is the correction for the cell's size, mostly for the ions' polarisation beyond it. The motion and its forces are only those within the cell. By the forces that set off that motion, the phonons' mean energy is 30 meV, and so the Huang–Rhys factor is 28. That makes the band 0.37 eV wide at half its height in the cold, and 0.52 eV at 300 K. The two states' parabolas cross 0.03 eV up, which is the classical barrier to capture without light. Any error in HSE06's gap passes into these energies. This capture is at the level (+1/0), 1.13 eV above the valence-band top and 0.95 eV below the conduction-band bottom. That isn't among the levels above, since the state at a charge of 0 misses being stable by 0.20 eV where it comes nearest. In that state, with one unpaired electron and 58% of the atoms' spin on one Nb, it has 1 Ca at 2.27 Å, 2 Nb at 2.29 to 2.37 Å and 2 O at 2.58 to 2.63 Å, where O had 3 Nb at 2.12 Å, 1 Ca at 2.27 Å and 1 O at 2.57 Å (of which 1 Nb is now 2.94 Å away and 1 O is now 3.16 Å away), and lies 0.8 Å off the site. Stiff modes rule the phonons' mean energy, so the Huang–Rhys factor is a lower bound. By these energies so much of what the capture frees goes to phonons that it would hardly give light, so its peak and width are only for information. In our tests in GaN, this method's emission peaks were 0.15 to 0.9 eV too low.", "The levels on the other sites are only for information, and are from r²SCAN's energies in the first supercell, counted from HSE06's valence-band top. On O1 it costs 0.19 eV more in mid-gap, and has (+1/−1) at 1.04 eV; (−1/−2) at 1.91 eV. On O3 it costs 0.50 eV more in mid-gap, and has (+1/−1) at 1.14 eV; (−1/−2) at 1.90 eV.", "These numbers aren't settled, and are only for information. With the Fermi level at the valence-band top, the formation energy came out at 4.79 eV at a charge of −2 and 7.12 eV at −3. Counted from the valence-band top, the runs put the level (−1/−2) at 1.80 eV."]}, "run_times": {"this_property": ["Our DFT code, r²SCAN single point, 8 runs: from 13 s (28 atoms, 24 k-points) to 5.7 min (112 atoms, 1 k-point, spin-polarised, charged cell) on 4 vCPUs, summing to 25 min.", "Our DFT code, HSE06 single point with band energies (28 atoms, 24 k-points, bands at 6 k-points): 2.9 min on 16 vCPUs (AMD EPYC).", "Our DFT code, r²SCAN single point with band energies, 2 runs (28 atoms, 64 k-points): 30 s (bands at 4 k-points) and 45 s (bands at 14 k-points) on 4 vCPUs.", "Our DFT code, r²SCAN DFPT Γ-point phonons, permittivity and Born charges with their ground state (28 atoms, 48 k-points, further k-points of its own for the field's response): 2.2 min on 16 vCPUs (AMD EPYC).", "pydefect, finite-size charge corrections, 153 runs: 1 to 6 s each on 4 vCPUs, summing to 8.1 min.", "Its runs, timed or not, include those on the perfect crystal, and any on an element, but not those behind its hull of competing phases."]}}